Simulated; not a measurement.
{"formula": "SrAuGa", "space_group": "P-6m2", "property": "Bader charges", "method": {"name": "r²SCAN, with Bader's analysis of the density", "program": "our DFT code", "known_error": "In our tests on over 100 crystals, our DFT code's and VASP's mean charges of an element differed by 0.01 e in the median, and by about 0.3 e at most, in perchlorates, where our DFT code's match a calculation with all the electrons."}, "notes": ["A Bader charge is not an oxidation state: in a salt it's usually smaller, and in an alloy it also counts how the atoms share the space.", "Our own script averages the atoms' charges, and gives any maximum of the density on a bond between two like atoms of a non-metal or metalloid to those atoms.", "Electrons between the atoms, as in an electride, count as an atom's unless the density has a maximum there.", "The values leave out spin–orbit coupling."], "values": {"mean_charges_e": {"Sr": 1.41, "Au": -1.23, "Ga": -0.18}, "mean_basin_volumes_Å3": {"Sr": 19.3, "Au": 32.1, "Ga": 23.9}}, "structure": {"cell": {"a": 4.547, "c": 4.205}, "sites": [["Sr", "1a", 0, 0, 0], ["Au", "1d", "1/3", "2/3", 0.5], ["Ga", "1f", "2/3", "1/3", 0.5]], "relaxed_in": "r²SCAN", "starting_structure": "a calculated one from the Alexandria database"}, "ground_state": {"method": "r²SCAN", "program": "our DFT code", "energy_above_hull_meV_per_atom": 11, "magnetic_order": "none"}, "notes_on_the_results": {"notes": ["The remaining notes are on the crystal's structure and ground state.", "The crystal lies 11 meV per atom above another structure of this formula, one from OQMD in space group Imm2."]}, "run_times": {"this_property": ["Our DFT code, r²SCAN single point with Bader charges (3 atoms, 3,600 k-points): 18 s on 4 vCPUs (AMD EPYC)."]}}